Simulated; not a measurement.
{"formula": "Co2TaTe6", "space_group": "C2/m", "property": "relaxed structure and formation energy", "method": {"name": "r²SCAN+rVV10", "program": "dft", "known_error": "On layered crystals in our tests, it missed measured formation enthalpies by 0.08 eV per atom and volumes by 1.9% on average. Its competing phases and elements may have used any of our builds. Put on one zero, their energies agreed within 0.13 meV per atom in nine of ten, but about one magnetic run in fifty ended in another state."}, "notes": ["The values with spin–orbit coupling rest on a further run, with no atom moved. All the others leave it out.", "The hull is built from a list of measured and predicted phases of these elements, in the same method. Most of those were relaxed by a learned potential and then loosely by DFT, which in a few left the potential's cell as it was.", "In our tests the cohesive energies of 22 transition metals missed by 0.4 eV per atom on average, and a compound carries its elements' errors in proportion.", "The states at the Fermi level are averaged over about 0.1 eV.", "A label such as Te1 counts that element's sites, in the structure's order.", "The formation energy is relative to ferromagnetic fcc Co (lower in r²SCAN+rVV10 than its usual form), bcc Ta and trigonal Te.", "Our list of phases has no other structure of this formula, so none was compared."], "structure": {"cell": {"a": 13.595, "b": 3.676, "c": 10.504, "beta": 120.15}, "sites": [["Co", "4i", 0.3445, 0, 0.6831], ["Ta", "2a", 0, 0, 0], ["Te", "4i", 0.0083, 0, 0.2676], ["Te", "4i", 0.3055, 0, 0.4183], ["Te", "4i", 0.3249, 0, 0.9128]], "relaxed_in": "r²SCAN+rVV10", "before_relaxation": {"source": "a calculated one from the Open Quantum Materials Database", "space_group": "C2/m", "cell": {"a": 15.166, "b": 3.687, "c": 9.693, "beta": 117.63}, "sites": [["Co", "4i", 0.3488, 0, 0.6871], ["Ta", "2a", 0, 0, 0], ["Te", "4i", 0.0306, 0, 0.3058], ["Te", "4i", 0.2826, 0, 0.3889], ["Te", "4i", 0.3498, 0, 0.9525]]}}, "values": {"formation_energy_eV_per_atom": -0.227, "energy_above_hull_meV_per_atom": 44, "cohesive_energy_eV_per_atom": 3.93, "band_gap_eV": 0.0, "states_at_fermi_level_per_eV_per_atom": 0.22, "unenhanced_sommerfeld_coefficient_mJ_per_K2_per_mol_of_atoms": 0.51, "density_g_per_cm3": 7.79, "volume_Å3_per_atom": 25.22, "magnetic_order": "none", "formation_energy_with_spin_orbit_eV_per_atom": -0.226, "band_gap_with_spin_orbit_eV": 0.0, "states_at_fermi_level_with_spin_orbit_per_eV_per_atom": 0.2, "dimensions_of_bonding": 2, "is_polar": false, "nearest_neighbours_Å": {"Co–Te": 2.55, "Ta–Te": 2.76}, "neighbours": {"Co": "6 Te (2 at 2.55, 2 at 2.56 and 2 at 2.57 Å) [CoTe₆ octahedron, angles 82 to 104°]", "Ta": "6 Te (2 at 2.76 and 4 at 2.77 Å), 4 Co at 3.44 Å and 2 Ta at 3.68 Å [TaTe₆ octahedron, angles 83 to 97°]", "Te1": "2 Co at 2.57 Å and 1 Ta at 2.76 Å", "Te2": "3 Co (2 at 2.55 and 1 at 2.56 Å)", "Te3": "1 Co at 2.56 Å and 2 Ta at 2.77 Å"}, "shortest_distances_of_other_pairs_Å": {"Co–Co": 3.68}, "lowest_mixture_of_other_formulas": [{"formula": "CoTe2", "space_group": "Pnnm", "share_of_atoms": 0.667, "formation_energy_eV_per_atom": -0.192, "structure_is_from": "the Materials Project"}, {"formula": "TaTe2", "space_group": "C2/m", "share_of_atoms": 0.333, "formation_energy_eV_per_atom": -0.428, "structure_is_from": "the Materials Project"}], "energy_above_that_mixture_meV_per_atom": 44}, "notes_on_the_results": {"notes": ["DFT reaches this structure both by itself and after a learned potential has taken the relaxation's first steps. No distortion of lower symmetry was looked for, except any that an order of spins or orbitals brings, so the crystal may be unstable against one.", "Through its 6 Te, Co shares edges with 4 Co and 2 Ta. Through its 6 Te, Ta shares edges with 4 Co and 2 Ta.", "The strongest bonds, judged by their lengths, form layers, and the shortest contact between those is Te–Te at 3.82 Å.", "No lower state came from starting with parallel or opposed spins."]}, "run_times": {"relaxation_and_ground_state": ["The learned potential PET-OMat, first guess at the structure, which DFT may not use (9 atoms): 9 s on 4 vCPUs (AMD EPYC).", "r²SCAN+rVV10 single point, 2 runs (9 atoms, spin-polarised): 18 s (40 k-points) and 19 s (48 k-points) on 4 vCPUs (AMD EPYC).", "r²SCAN+rVV10 single point, 16 runs (light settings): from 7 s (9 atoms, 225 k-points) to 51 s (18 atoms, 120 k-points, spin-polarised) on 16 vCPUs, summing to 6.3 min.", "r²SCAN+rVV10 relaxation, 5 runs (9 atoms): from 11 s (81 k-points, 5 steps) to 33 s (144 k-points, 14 steps) on 16 vCPUs, summing to 98 s.", "r²SCAN+rVV10 single point with band energies (9 atoms, 225 k-points, bands at 282 k-points): 16 s on 16 vCPUs (AMD EPYC).", "r²SCAN+rVV10 single point with density of states (9 atoms, 108 k-points, 864-point k-mesh for the density of states): 15 s on 16 vCPUs (AMD EPYC).", "r²SCAN+rVV10+SOC single point with density of states (9 atoms, 108 k-points, 864-point k-mesh for the density of states): 40 s on 16 vCPUs (AMD EPYC).", "Together these used 2.5 vCPU-hours."]}}